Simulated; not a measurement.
{"formula": "NiV2O6", "space_group": "P-31m", "property": "band gap", "method": {"name": "HSE06, without phonons or spin–orbit coupling", "program": "dft", "known_error": "In our tests on 44 magnetic insulators of 3d metals, HSE06 missed the measured gap, mostly an edge of absorption, by 0.7 eV on average, and was usually too wide."}, "notes": ["Whether the gap is direct is judged in the zone of the magnetic cell, which is twice as large as the crystal's primitive cell and folds its bands.", "Excitations within a partly filled d shell can absorb light far below this gap.", "The remaining notes are on the crystal's structure and ground state.", "r²SCAN+U can choose the wrong magnetic order, or give one to a crystal that really has none."], "caution": "The crystal's structure or ground state is in some doubt; see the notes after the results.", "structure": {"cell": {"a": 4.826, "c": 4.372}, "sites": [["Ni", "1a", 0, 0, 0], ["V", "2d", "1/3", "2/3", 0.5], ["O", "6k", 0.3536, 0, 0.2678]], "relaxed_in": "r²SCAN+U (U = 2.4 eV on Ni and 1 eV on V)", "starting_structure": "a calculated one from the Open Quantum Materials Database"}, "values": {"band_gap_eV": 2.59, "gap_type": "indirect", "least_direct_gap_eV": 2.63, "sizes_of_the_largest_moments_within_atomic_spheres_μB": {"Ni": 1.71}}, "ground_state": {"method": "r²SCAN+U", "program": "dft", "energy_above_hull_meV_per_atom": 90, "band_gap_eV": 1.73, "magnetic_order": "antiferromagnetic"}, "notes_on_the_results": {"notes": ["The remaining notes are on the crystal's structure and ground state.", "Another structure of this formula, a measured one (COD 2002496) in space group P-1, lies 90 meV per atom below the crystal."]}, "run_times": {"this_property": ["HSE06 single point with band energies (18 atoms, 48 k-points, bands at 7 k-points, spin-polarised): 43 s on 16 vCPUs (AMD EPYC)."]}}